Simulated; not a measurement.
{"material": "amorphous SiO₂/largely crystalline HfO₂ with an oxide layer of 75% Lu and 25% Dy", "family": "dipole layers between amorphous silica and largely crystalline hafnia", "design": {"dopant": "Dy", "codopant": "Lu", "share": 75}, "added_cations_1e14_per_cm2": {"Dy": 1.81, "Lu": 5.44}, "method": "Learned potentials made this structure. NEP89 quenched the two films, and PET-MAD relaxed them, and then, with every mass set to 25 u, melted the middle of the stack at 5000 K, held it at 3200 K for 4.5 ps, cooled it to 1400 K in 9 ps and then to 100 K, and relaxed it. r²SCAN in our DFT code at 500 eV (PAW, Γ point, dipole correction) then relaxed it for up to 12 steps, towards 0.12 eV/Å. Atoms tagged 0 stayed where the potentials put them, and those tagged 2 moved as one body. The undoped stacks' and crystalline oxides' values were calculated beforehand in our DFT code, with the same PAW files. A threshold shift is the vacuum step of a blank, which is the same stack with a layer of HfO₂, less this stack's. The learned potential is poor for open 4f shells, so it melted Y in place of Dy, and only the DFT relaxation tells the two apart. There Dy is trivalent, with its 4f electrons held in the core, so their levels are left out of the gap.", "check_against_measurements": "This method missed its check: for six elements, differences between mean shifts were 0.32 V off, where 0.25 was allowed and predicting no change gives 0.44. That supports a large change's direction, and not its size. The other quantities are unchecked. Measured with Dy alone, in other stacks: about −0.25 V from a 1 nm cap, of which an unknown share reached the interface (Van Elshocht et al., Journal of Vacuum Science and Technology B 27, 209, 2009). No measured shift was compared for Lu.", "limits": "There is no silicon channel, gate metal or fixed charge, and the layer was put at the interface by hand. The potentials have no explicit long-range electrostatics. PET-MAD's energies favour large dipoles more than r²SCAN's do, so it probably exaggerates differences between layers. The slab's free faces can set its gap. The melt's height is fixed by an assumed volume for each oxide, which the added thickness mostly repeats.", "note": "This is one small glass. Its step scatters from glass to glass by 0.6 to 1.2 V, depending on the layer, so only the mean of many is a prediction. A state's shares are as our DFT code divides it among the atoms, and another division would give other shares.", "caution": "Some of these results are doubtful; see the notes after them.", "zero_of_the_shifts": "The blank only adds HfO₂ to HfO₂, which should shift nothing, yet its vacuum step lies 0.26 ± 0.05 V from that of the stack with no layer, for an unknown cause. So the zero of these shifts is unsure by about that much, and those from the blank were mostly more negative than the measured ones.", "threshold_shift_of_all_cells_V": {"mean": -0.384, "standard_error": 0.072, "cells": 127, "mean_from_the_stack_with_no_layer": -0.117}, "r2SCAN": {"vacuum_step_hafnia_less_silica_eV": -1.396, "slab_gap_eV": 4.073, "highest_filled_state_shares": {"O": 0.94, "Si": 0.0, "Hf": 0.04, "Lu": 0.0, "Dy": 0.02}, "lowest_empty_state_shares": {"O": 0.39, "Si": 0.0, "Hf": 0.6, "Lu": 0.0, "Dy": 0.0}, "threshold_shift_V": -0.603, "largest_force_left_eV_per_angstrom": 0.238, "dopants": {"Dy": {"effective_coordination_number": 6.19, "oxygen_bond_angstrom": 2.289, "share_of_its_oxygens_on_Si": 0.5, "share_of_its_oxygens_on_Hf": 0.5}, "Lu": {"effective_coordination_number": 4.6, "oxygen_bond_angstrom": 2.181, "share_of_its_oxygens_on_Si": 0.5, "share_of_its_oxygens_on_Hf": 0.57}}, "Si_O_Si_bridges": 41, "oxygens_on_one_Si": 15, "O_O_bonds": 0}, "HSE06_on_that_structure": {"vacuum_step_hafnia_less_silica_eV": -1.532, "slab_gap_eV": 5.067}, "structure_from_the_learned_potentials": {"cell_angstrom": [10.5, 10.5, 29.0], "elements": "O O O O Si O O Si O O O Si O O Si O O Si O O O O O O O O O O Si O Si O Si O O Si O Si O O O O Si O Si O O Si O O Si Si Si O O Si O O O O O Si Si O Si Si O Si Si Si O O O O O O O O O O O Hf Hf O Hf Hf O O O O O O O O O O O O O Hf O Hf O Hf O O O Hf O O O O Hf O O O O O Hf O Hf O Hf Hf Hf Hf Hf Hf Hf Hf O O O Hf Hf O O Hf O O O Hf O Hf O O Lu O O O Lu O O Dy O O Lu O O Lu Lu Lu O Dy", "tags": "10111101010011110011001101001001100010001001010101010111000000010100100111211111222121211122212122222212121112221111221211211111212212222222111211111111111111111111", "positions_angstrom": [[0.885, 1.962, 9.896], [8.316, 8.392, 5.519], [7.195, 2.185, 12.661], [2.73, 8.256, 11.703], [0.049, 3.65, 13.347], [8.138, 6.74, 12.565], [6.318, 6.711, 5.34], [4.194, 3.603, 10.521], [1.421, 1.264, 5.594], [5.315, 7.724, 11.029], [6.534, 1.057, 6.019], [5.37, 5.598, 6.032], [2.003, 0.577, 15.883], [4.172, 2.159, 9.711], [7.434, 0.969, 11.592], [6.874, 4.372, 13.771], [9.181, 1.003, 5.66], [1.27, 0.757, 8.891], [5.433, 3.478, 11.546], [8.839, 1.188, 10.764], [0.269, 9.429, 5.795], [5.67, 9.144, 5.827], [7.439, 10.16, 12.497], [3.262, 7.415, 9.32], [2.613, 5.385, 7.635], [2.524, 6.015, 13.254], [7.86, 4.992, 8.196], [8.038, 2.604, 7.377], [2.872, 4.481, 13.011], [3.978, 0.631, 5.795], [2.709, 4.539, 6.251], [9.512, 6.051, 10.274], [3.948, 8.39, 10.651], [3.137, 3.019, 6.548], [5.168, 0.045, 8.092], [8.206, 8.943, 8.419], [1.195, 9.873, 9.671], [0.126, 0.5, 6.178], [1.202, 4.577, 5.658], [2.591, 0.856, 7.964], [10.395, 2.688, 12.114], [9.595, 8.329, 7.84], [6.825, 8.054, 6.101], [4.285, 4.888, 9.509], [2.78, 1.459, 6.463], [6.303, 0.85, 10.406], [8.992, 4.563, 5.857], [9.567, 6.368, 11.926], [10.44, 6.802, 5.866], [4.31, 4.169, 13.65], [10.389, 5.257, 6.339], [0.972, 9.802, 16.186], [3.793, 6.082, 8.476], [0.082, 7.572, 12.006], [9.317, 3.57, 9.845], [5.884, 3.257, 13.132], [3.939, 5.173, 5.363], [8.042, 10.459, 7.854], [7.034, 8.044, 7.73], [0.086, 0.824, 7.79], [4.993, 6.322, 7.432], [9.786, 8.22, 6.225], [7.77, 4.099, 6.847], [8.242, 8.785, 9.978], [9.235, 4.966, 9.066], [4.917, 0.677, 9.595], [6.305, 4.276, 6.188], [5.329, 0.082, 6.469], [9.971, 2.315, 10.608], [7.97, 1.132, 6.742], [10.423, 5.112, 7.974], [4.063, 9.97, 10.27], [4.609, 3.504, 20.04], [9.746, 3.615, 19.996], [5.751, 7.088, 23.606], [1.831, 7.236, 19.51], [6.895, 9.86, 15.854], [6.254, 6.55, 15.417], [7.062, 0.026, 19.129], [9.825, 7.071, 19.972], [8.513, 1.836, 21.843], [1.793, 8.833, 23.232], [4.38, 0.085, 22.133], [5.65, 2.427, 14.608], [9.627, 3.586, 22.133], [5.902, 5.102, 19.559], [5.791, 5.331, 21.65], [7.527, 5.574, 18.649], [4.828, 1.932, 17.898], [9.937, 5.304, 17.933], [8.192, 7.082, 23.658], [2.941, 0.084, 23.656], [3.264, 5.335, 21.844], [4.745, 5.065, 17.917], [0.5, 7.086, 23.604], [9.973, 10.411, 16.183], [5.751, 3.584, 23.608], [0.543, 8.832, 21.647], [2.941, 3.584, 23.66], [1.792, 5.334, 23.232], [8.192, 0.084, 23.656], [7.045, 8.833, 23.233], [1.354, 8.659, 15.101], [1.793, 1.832, 23.232], [4.507, 8.889, 17.698], [0.541, 5.335, 21.646], [7.601, 4.11, 16.282], [0.499, 8.793, 19.488], [4.891, 7.027, 19.853], [3.264, 1.836, 21.844], [8.515, 8.834, 21.843], [8.512, 5.335, 21.842], [8.736, 7.021, 17.956], [2.134, 5.182, 18.026], [4.493, 8.861, 14.354], [10.409, 2.649, 17.677], [8.192, 3.586, 23.66], [5.791, 1.826, 21.65], [5.589, 8.314, 15.906], [0.541, 1.825, 21.648], [3.252, 3.498, 18.398], [4.552, 0.027, 19.938], [7.044, 1.832, 23.234], [5.742, 8.908, 19.41], [2.856, 7.766, 14.173], [0.745, 5.38, 19.49], [0.571, 2.057, 19.535], [8.594, 3.673, 18.029], [4.378, 3.585, 22.136], [5.932, 1.676, 19.498], [2.941, 7.084, 23.658], [5.792, 8.832, 21.65], [10.307, 0.185, 19.979], [9.63, 0.085, 22.131], [7.044, 5.334, 23.234], [3.264, 8.834, 21.843], [0.501, 3.586, 23.602], [4.379, 7.086, 22.133], [5.751, 0.085, 23.606], [0.5, 0.084, 23.604], [1.828, 3.651, 19.928], [8.195, 10.214, 17.28], [9.462, 8.891, 18.253], [9.629, 7.085, 22.131], [1.634, 3.65, 13.801], [2.874, 3.924, 11.467], [3.463, 0.324, 17.494], [6.967, 8.185, 17.961], [3.614, 6.935, 15.866], [2.244, 1.632, 18.511], [1.114, 7.993, 10.302], [10.0, 5.131, 12.946], [1.568, 9.348, 17.707], [5.149, 4.499, 15.7], [3.088, 3.36, 16.375], [9.83, 3.122, 14.689], [1.209, 2.553, 15.96], [7.092, 3.288, 19.395], [7.986, 1.713, 17.172], [7.156, 8.352, 11.639], [3.334, 6.895, 18.004], [7.699, 2.292, 15.079], [8.996, 7.171, 16.078], [8.179, 5.803, 14.7]]}, "structure_after_r2SCAN": {"cell_angstrom": [10.5, 10.5, 29.0], "elements": "O O O O Si O O Si O O O Si O O Si O O Si O O O O O O O O O O Si O Si O Si O O Si O Si O O O O Si O Si O O Si O O Si Si Si O O Si O O O O O Si Si O Si Si O Si Si Si O O O O O O O O O O O Hf Hf O Hf Hf O O O O O O O O O O O O O Hf O Hf O Hf O O O Hf O O O O Hf O O O O O Hf O Hf O Hf Hf Hf Hf Hf Hf Hf Hf O O O Hf Hf O O Hf O O O Hf O Hf O O Lu O O O Lu O O Dy O O Lu O O Lu Lu Lu O Dy", "tags": "10111101010011110011001101001001100010001001010101010111000000010100100111211111222121211122212122222212121112221111221211211111212212222222111211111111111111111111", "positions_angstrom": [[0.958, 2.063, 9.773], [8.316, 8.392, 5.519], [7.467, 2.438, 12.302], [2.836, 8.226, 11.587], [0.025, 3.568, 13.14], [8.18, 6.83, 12.48], [6.318, 6.711, 5.34], [4.179, 3.569, 10.381], [1.421, 1.264, 5.594], [5.41, 7.803, 10.713], [6.534, 1.057, 6.019], [5.37, 5.598, 6.032], [2.336, 0.475, 15.468], [4.184, 2.154, 9.559], [7.574, 1.063, 11.41], [6.562, 4.62, 13.435], [9.181, 1.003, 5.66], [1.27, 0.757, 8.891], [5.461, 3.41, 11.314], [8.904, 1.149, 10.465], [0.269, 9.429, 5.795], [5.67, 9.144, 5.827], [7.654, 10.426, 12.545], [3.24, 7.461, 9.213], [2.613, 5.385, 7.635], [2.826, 5.914, 13.087], [7.86, 4.992, 8.196], [8.038, 2.604, 7.377], [2.936, 4.335, 12.862], [3.978, 0.631, 5.795], [2.709, 4.539, 6.251], [9.512, 6.14, 10.171], [3.996, 8.422, 10.473], [3.137, 3.019, 6.548], [5.168, 0.045, 8.092], [8.206, 8.943, 8.419], [1.182, 9.917, 9.73], [0.126, 0.5, 6.178], [1.202, 4.577, 5.658], [2.591, 0.856, 7.964], [10.456, 2.465, 12.02], [9.595, 8.329, 7.84], [6.825, 8.054, 6.101], [4.296, 4.918, 9.487], [2.78, 1.459, 6.463], [6.296, 0.796, 10.415], [8.992, 4.563, 5.857], [9.57, 6.409, 11.814], [10.44, 6.802, 5.866], [4.249, 3.719, 13.511], [10.389, 5.257, 6.339], [1.294, 9.706, 15.738], [3.793, 6.082, 8.476], [0.229, 7.465, 11.976], [9.35, 3.624, 9.906], [6.002, 3.234, 12.844], [3.939, 5.173, 5.363], [8.042, 10.459, 7.854], [7.034, 8.044, 7.73], [0.086, 0.824, 7.79], [4.993, 6.322, 7.432], [9.786, 8.22, 6.225], [7.77, 4.099, 6.847], [8.152, 8.809, 10.005], [9.235, 4.966, 9.066], [4.923, 0.688, 9.56], [6.305, 4.276, 6.188], [5.329, 0.082, 6.469], [10.027, 2.294, 10.485], [7.97, 1.132, 6.742], [10.423, 5.112, 7.974], [4.008, 10.03, 10.233], [4.894, 3.388, 19.58], [10.01, 3.516, 19.528], [6.038, 6.985, 23.129], [2.11, 7.134, 19.098], [7.226, 9.952, 15.474], [6.495, 6.342, 15.4], [7.411, -0.123, 18.832], [10.09, 6.953, 19.49], [8.801, 1.734, 21.366], [2.081, 8.731, 22.755], [4.667, -0.018, 21.656], [5.941, 2.22, 14.201], [9.915, 3.484, 21.656], [6.166, 4.999, 19.092], [6.079, 5.229, 21.173], [7.749, 5.469, 18.103], [5.172, 1.878, 17.418], [10.179, 5.153, 17.416], [8.48, 6.98, 23.181], [3.229, -0.018, 23.18], [3.552, 5.232, 21.368], [4.942, 4.961, 17.511], [0.788, 6.984, 23.127], [10.298, 10.358, 15.78], [6.038, 3.481, 23.131], [0.831, 8.73, 21.17], [3.229, 3.481, 23.183], [2.08, 5.231, 22.755], [8.48, -0.019, 23.179], [7.333, 8.731, 22.756], [1.694, 8.634, 14.59], [2.081, 1.73, 22.755], [4.869, 8.869, 17.277], [0.829, 5.232, 21.169], [7.653, 3.758, 15.865], [0.799, 8.663, 19.019], [5.183, 6.941, 19.383], [3.552, 1.733, 21.367], [8.803, 8.731, 21.366], [8.8, 5.233, 21.365], [9.011, 6.868, 17.416], [2.392, 5.126, 17.572], [5.201, 8.472, 13.61], [10.661, 2.507, 17.253], [8.48, 3.483, 23.183], [6.079, 1.724, 21.173], [5.904, 8.156, 15.504], [0.828, 1.723, 21.171], [3.477, 3.413, 18.009], [4.867, -0.043, 19.463], [7.332, 1.73, 22.757], [6.048, 8.833, 18.971], [3.234, 7.744, 13.689], [0.977, 5.27, 19.007], [0.824, 1.926, 19.081], [8.812, 3.528, 17.566], [4.666, 3.483, 21.659], [6.292, 1.579, 19.006], [3.229, 6.981, 23.181], [6.08, 8.73, 21.173], [10.527, 0.055, 19.482], [9.917, -0.017, 21.654], [7.332, 5.232, 22.757], [3.552, 8.732, 21.366], [0.789, 3.484, 23.125], [4.667, 6.984, 21.656], [6.039, -0.017, 23.129], [0.788, -0.018, 23.127], [2.059, 3.567, 19.477], [8.514, 10.046, 16.993], [9.859, 8.676, 17.692], [9.917, 6.982, 21.654], [1.594, 3.68, 13.62], [2.849, 3.836, 11.305], [3.773, 0.265, 17.105], [7.327, 8.185, 17.491], [3.961, 7.226, 15.51], [2.557, 1.469, 18.231], [1.08, 7.98, 10.198], [9.926, 5.0, 12.653], [1.895, 9.216, 17.247], [5.42, 4.186, 15.415], [3.263, 3.133, 16.039], [9.809, 3.027, 14.468], [1.383, 2.38, 15.539], [7.375, 3.236, 19.009], [8.226, 1.53, 16.986], [7.034, 8.503, 11.816], [3.621, 6.843, 17.606], [7.829, 1.588, 14.709], [9.185, 7.004, 15.539], [8.276, 5.439, 14.429]]}, "notes_on_the_results": {"known_limit": "Where our DFT code holds a lanthanide's 4f shell in the core, it uses pslibrary's PAW files with an added f projector. That projector was set by agreement with VASP, so a repeat in VASP isn't wholly independent. "}, "run_times": ["melt and quench of 2 cells with the learned potential PET-MAD, 64 runs (164 atoms): 2,667 to 5,602 s each on 4 vCPUs (AMD EPYC, Intel Xeon).", "r²SCAN relaxation in our DFT code, 127 runs (164 atoms): 112 to 2,844 s each on 16 vCPUs (AMD EPYC, Intel Xeon).", "HSE06 single point in our DFT code, 4 runs (164 atoms): 563 to 2,771 s each on 16 vCPUs (AMD EPYC, Intel Xeon)."]}